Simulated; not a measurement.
{"formula": "HoAu3Al7", "space_group": "R-3c", "property": "surface energy and work function", "of": {"face": "(0 0 0 1)", "termination": "half a plane of Ho, with 3 Al at 0.62 Å beneath it as cut"}, "method": {"name": "r²SCAN on a slab", "program": "our DFT code", "known_error": "In our r²SCAN tests, work functions were 0.2 eV too low on average and up to 0.7 (37 faces of 16 crystals), and five elements' mean surface energies within 21% of measurement; compounds' are untested."}, "notes": ["The surface stress is rough: in our test on one face of a metal, it went from 0.8 to 1.9 N/m with the mesh and the thickness.", "The cut leaves half of one plane on each side, and a face that ends in a whole plane can have very different values.", "The cut breaks 16.1 Al–Al (2.86 to 2.87 Å), 10.7 Au–Al (2.57 Å), 10.7 Ho–Al (3.29 to 3.36 Å) and 5.4 Ho–Au (3.22 Å) bonds per nm², for the two new faces together.", "The slab is bare and stoichiometric. A learned potential (PET-OMat) chose its cut and starting positions, from which r²SCAN relaxed it. A reconstruction may have been missed, and no other thickness was tried.", "The values leave out spin–orbit coupling.", "The remaining notes are on the crystal's structure and ground state.", "Ho is calculated as trivalent, with its 4f electrons held in the core, so their moment and levels are left out. Its PAW file is pslibrary's, regenerated with an added f projector that was set by agreement with VASP.", "The ground state's values with spin–orbit coupling are our DFT code's without it, plus the changes that VASP finds in r²SCAN, since our DFT code can't add it with our PAW files that hold 4f electrons in the core."], "values": {"surface_energy_J_per_m2": 1.63, "work_function_eV": 3.98, "tensile_surface_stress_averaged_over_directions_N_per_m": 1.2, "outer_atoms_move_out_from_slab_middle_A": {"Ho": -0.22}}, "structure": {"cell": {"a": 8.04, "c": 20.932}, "sites": [["Ho", "6b", 0, 0, 0], ["Au", "18e", 0.3255, 0, 0.25], ["Al", "6a", 0, 0, 0.25], ["Al", "36f", 0.01, 0.2052, 0.1371]], "relaxed_in": "r²SCAN", "starting_structure": "a measured one from the Crystallography Open Database", "slab": {"atoms": 88, "thickness_A": 14.0, "surface_cell": {"a": 8.04, "b": 13.93, "gamma": 90.0}}}, "ground_state": {"method": "r²SCAN", "program": "our DFT code", "energy_above_hull_meV_per_atom": 0, "magnetic_order_without_4f_moments": "none"}, "notes_on_the_results": {"notes": ["Another cut of this face gives 1.64 J/m², as the mean of its two sides."]}, "run_times": {"this_property": ["The learned potential PET-OMat, first guess at the structure, which DFT may not use (22 atoms): 7 s on 4 vCPUs (Intel Xeon).", "The learned potential PET-OMat, screening and relaxations of candidate slabs, 4 runs (at most 112 atoms): from 1.7 min (1 face) to 4.5 min (14 faces) on 16 vCPUs, summing to 11 min.", "Our DFT code, r²SCAN relaxation in a fixed cell, 6 runs (cell with vacuum): from 98 s (44 atoms, 25 k-points, 5 steps) to 8.5 min (88 atoms, 15 k-points, 8 steps) on 16 vCPUs (Intel Xeon), summing to 20 min.", "Our DFT code, r²SCAN single point, 11 runs: from 51 s (22 atoms, 490 k-points) to 6.1 min (88 atoms, 28 k-points, cell with vacuum) on 16 vCPUs (Intel Xeon), summing to 30 min.", "Together these used 16 vCPU-hours.", "These runs were for 6 cuts of its faces together."]}}